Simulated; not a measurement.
{"material": "amorphous La₂Si₂O₇", "defect": "F in place of O", "method": "These results are calculated by density functional theory, in the hybrid HSE06 unless a key names another functional. The film is modelled by 6 periodic cells, with no surface, which were chosen from 8 for a low energy, a wide gap and few dangling bonds. First the learned potential PET-MAD-S 1.6 quenched them from the melt at about 70 K/ps, with springs to keep hot anions from pairing. r²SCAN then aged each by keeping whichever of over 100 local disturbances lowered it, and r²SCAN+rVV10 relaxed it to zero stress. Plain r²SCAN then relaxed its atoms once more. Each site is a random O atom of a cell. The film only relaxes about the defect, and isn't melted or annealed with it, so an impurity that was there during growth may be bonded otherwise. Our plane-wave PAW DFT code relaxed each charge at fixed volume and spin, first in r²SCAN (500 eV) from distorted starts and from the neighbouring charges' structures, and then in HSE06 (450 eV) from the best of those, at Γ. Spin–orbit coupling and zero-point motion are left out. Charged cells have Kumagai and Oba's correction, and vertical levels that of Gake et al., both in our own code, with the film's dielectric constants from perturbation theory in r²SCAN, at Γ in one to three of its cells.", "known_error": "In our tests, mostly on vacancies, H and main-group guests in oxides and nitrides, a site's thermodynamic level in HSE06 moved by 0.05 eV in VASP at the same structures (root mean square), by 0.2 in a cell four times as large, and by 0.2 with 60% more starts, which moved a mean of six sites by 0.1. Most hardly moved, and a few by 1 eV or more. Those starts moved HSE06's vertical levels by 0.4 eV, and formation energies in both HSE06 and r²SCAN by 0.2, apart from two sites in Si₃N₄. Where we compared them, HSE06's gaps of such cells lay from about 1.5 eV under measured ones (SiO₂ and AlN) to about 1 over (Nb₂O₅), so whether a level near an edge is in a real film's gap isn't settled.", "check_against_measurements": "In HSE06, eleven vertical levels in amorphous oxides were 0.9 eV from measured absorption, photoemission and detrapping energies (root mean square), which misses our bar of 0.6, though an absorption also has the attraction that these leave out. The error in a change was 1.2 eV, against 2.1 for predicting none. HSE06's thermodynamic levels in two silicate glasses failed against redox potentials in melts: under 80% of pairs were in order, and changes were worse than predicting none. A melt compensates each charge and these cells don't, and the errors follow the defect's charge, by about 1 eV for each unit.", "definitions": "A level is the Fermi level at which two relaxed charges are equal in energy, whatever barrier lies between them. A vertical level keeps the atoms of its first charge, and has no attraction between electron and hole. Each method's edges are its own highest filled and lowest empty levels of the same cell with nothing added. They can be tail states, and they and the film's own traps can lie on the miscoordinated atoms that a fast quench leaves. U is the level at which a charge gains an electron less that at which it loses one. It is given only at sites where every carrier is on or beside the defect, so its mean needn't be the difference of the mean levels. A carrier counts as spread if under about half of it lies in a sphere of 15 atoms' volume. So small a cell can't hold a shallow, hydrogen-like state. A state with no unpaired electron is spin-restricted. Each method has its own state of each charge, which is the lowest that it found, except that one with a spread carrier has to be 0.7 eV lower to count, and one with a carrier trapped elsewhere 0.5 eV. Charges that weren't tried can be lower, as the film itself can trap further carriers. A bond is any contact within 0.45 Å of the covalent radii's sum that no third atom bridges at over 80°. Formation energies have the Fermi level at the method's own valence edge, and exchange atoms with F₂ molecules and O₂ molecules. They leave out what the glass itself gained, where undoing the defect shows a gain. An atom's spin or share is that in its Voronoi cell.", "charges_tried": ["+1", "0", "−1"], "site": "5 of 6", "place_angstrom": [4.5, 5.45, 10.89], "bonds_of_the_O_that_was_there_in_r2scan": "Si at 1.61, La at 2.37, La at 2.49 Å", "the_host_cells_atoms_by_number_of_bonds_in_r2scan": {"La": {"7": 4, "8": 13, "9": 3}, "O": {"2": 2, "3": 37, "4": 31}, "Si": {"4": 20}}, "structure_before_relaxing_made_from_the_r2scan_host": {"lattice_angstrom": [[11.786, 0.058, 0.11], [0.051, 11.281, -0.24], [0.107, -0.241, 11.636]], "positions_angstrom": {"La1": [4.78, 4.21, 3.66], "La2": [4.64, 8.33, 8.77], "La3": [4.33, 10.48, 3.99], "La4": [0.31, 7.92, 4.21], "La5": [5.18, 3.74, 9.41], "La6": [7.48, 11.22, 8.01], "La7": [5.59, -0.11, 11.48], "La8": [0.71, 4.44, 2.29], "La9": [8.58, 6.7, 8.09], "La10": [9.68, 0.58, 11.57], "La11": [11.52, 8.8, 8.54], "La12": [2.45, 5.19, 6.98], "La13": [11.77, 4.0, 9.86], "La14": [10.41, 7.96, 0.88], "La15": [6.3, 6.34, 0.72], "La16": [2.99, 0.35, 8.51], "La17": [12.07, 11.17, 2.31], "La18": [8.87, 5.41, 3.88], "La19": [8.49, 3.2, 6.7], "La20": [7.99, 10.57, 2.6], "O21": [4.79, 10.36, 1.65], "O22": [6.49, 4.02, 1.76], "O23": [2.78, 7.4, 10.29], "O24": [6.23, 8.9, 3.96], "O25": [8.56, 5.87, 1.37], "O26": [8.06, 9.65, 6.59], "O27": [0.55, 6.13, 5.84], "O28": [2.44, 9.76, 0.33], "O29": [11.92, 0.78, 7.49], "O30": [6.97, 8.13, 9.32], "O31": [4.48, 1.74, 5.13], "O32": [2.77, 1.44, 0.52], "O33": [9.53, 3.14, 4.54], "O34": [11.97, 8.89, 2.26], "O35": [10.41, 8.49, 6.34], "O36": [2.8, 3.29, 2.46], "O37": [3.59, 2.59, 7.53], "O38": [2.21, 9.66, 9.34], "O39": [0.2, 4.15, 7.41], "O40": [1.77, 1.69, 9.85], "O41": [11.02, 6.5, 8.27], "O42": [6.56, 6.21, 3.85], "O43": [0.2, 0.73, 0.2], "O44": [4.75, 5.94, 8.18], "O45": [3.5, 8.15, 1.96], "O46": [9.35, 1.18, 7.39], "O47": [9.44, 8.17, 9.94], "O48": [12.16, 8.43, 10.85], "O49": [7.64, 8.42, 0.37], "O50": [4.57, 5.13, 5.78], "O51": [6.71, 3.13, 4.75], "O52": [9.6, 1.11, 2.65], "O53": [2.24, 4.91, 9.64], "O54": [4.41, 5.82, 2.05], "O55": [9.76, 5.34, 6.28], "O56": [11.77, 2.39, 3.24], "O57": [9.77, 10.25, 0.97], "O58": [2.67, 7.62, 7.2], "O59": [8.24, 7.52, 5.2], "O60": [10.84, 5.45, 0.23], "O61": [4.05, 9.81, 6.74], "O62": [7.81, 10.37, 10.43], "O63": [10.66, 1.94, 9.59], "O64": [0.79, 3.28, 0.23], "O65": [5.9, 7.36, 6.23], "O66": [2.18, 6.11, 0.66], "O67": [10.77, 6.39, 3.15], "O68": [6.58, 1.52, 6.77], "O69": [6.47, 0.42, 4.32], "O70": [4.89, 1.89, 2.09], "O71": [7.13, 4.95, 10.31], "O72": [6.96, 5.07, 7.14], "O73": [2.68, 8.84, 4.7], "O74": [7.47, 2.58, 9.24], "O75": [2.68, 0.6, 3.01], "O76": [1.42, 9.88, 6.72], "O77": [2.5, 3.5, 5.28], "O78": [9.9, 3.74, 2.1], "O79": [10.26, 10.76, 8.91], "O80": [7.21, 1.38, 1.05], "O81": [5.1, -0.34, 9.29], "O82": [2.03, 6.26, 3.23], "O83": [5.51, 2.39, 11.3], "O84": [0.24, 10.82, 4.57], "O85": [9.04, 3.42, 11.34], "O86": [2.29, 0.83, 6.03], "O87": [9.29, 4.47, 8.9], "O88": [9.38, 9.58, 4.1], "O89": [4.91, 8.66, 11.22], "Si90": [6.12, 2.6, 1.15], "Si91": [6.63, 7.56, 4.73], "Si92": [2.94, 5.83, 10.77], "Si93": [0.93, 11.26, 5.9], "Si94": [3.02, 6.6, 2.03], "Si95": [10.56, 0.88, 8.4], "Si96": [10.17, 2.49, 3.23], "Si97": [5.58, 5.83, 6.78], "Si98": [6.15, 1.7, 5.23], "Si99": [3.16, 2.26, 5.98], "Si100": [2.76, 8.93, 6.3], "Si101": [3.22, 1.8, 2.07], "Si102": [3.91, 9.25, 0.87], "Si103": [1.92, 8.78, 10.65], "Si104": [1.44, 1.59, 11.42], "Si105": [9.08, 8.95, 5.56], "Si106": [8.24, 3.81, 9.94], "Si107": [8.0, 8.72, 10.49], "Si108": [11.24, 5.53, 6.93], "Si109": [9.53, 4.71, 0.82], "F110": [4.5, 5.45, 10.89]}}, "gap_in_hse06_ev": 5.53, "gap_in_r2scan_ev": 4.51, "levels": [{"charges": "+1/0", "above_valence_edge_in_hse06_ev": 4.35, "below_conduction_edge_in_hse06_ev": 1.18, "above_valence_edge_in_r2scan_ev": 3.64, "notes_on_hse06": ["Here a carrier lies mainly on the film's atoms beyond the defect's first neighbours at charge 0, in a trap that the film has anyway or that the defect made."]}, {"charges": "0/−1", "above_valence_edge_in_hse06_ev": 3.77, "below_conduction_edge_in_hse06_ev": 1.76, "above_valence_edge_in_r2scan_ev": 3.35, "notes_on_hse06": ["Here a carrier lies mainly on the film's atoms beyond the defect's first neighbours at charge 0, in a trap that the film has anyway or that the defect made."]}, {"charges": "+1/−1", "above_valence_edge_in_hse06_ev": 4.06, "below_conduction_edge_in_hse06_ev": 1.47, "above_valence_edge_in_r2scan_ev": 3.49}], "states_in_hse06": [{"charge": "+1", "unpaired_electrons": 0, "lowest_of_the_charges_tried_at_fermi_levels": "below 4.06 eV", "formation_energy_in_hse06_ev": -2.88, "formation_energy_in_r2scan_ev": -2.37, "correction_included_in_hse06_ev": 0.12, "bonds_of_the_added_F": "Si at 1.64, La at 2.66, La at 2.75 Å", "unpaired_electrons_tried_in_either_method": [0], "starts": {"HSE06": 1, "r²SCAN": 7}, "largest_force_ev_per_angstrom": 0.043, "relaxed_positions_of_atoms_that_moved_over_0.15_angstrom": {"La5": [5.36, 3.51, 9.15], "O21": [4.93, 10.21, 1.61], "O24": [6.15, 8.84, 4.07], "O26": [8.16, 9.47, 6.82], "O28": [2.75, 9.78, 0.1], "O35": [10.53, 8.54, 6.24], "O45": [3.28, 8.23, 2.05], "O54": [4.48, 5.96, 2.01], "O65": [6.02, 7.26, 6.35], "O68": [6.48, 1.57, 6.89], "O72": [6.89, 4.91, 7.25], "O88": [9.25, 9.8, 4.24], "O89": [5.04, 8.09, 11.45], "Si92": [2.78, 5.83, 10.74], "Si102": [4.02, 9.08, 0.89], "F110": [4.32, 5.28, 10.84]}}, {"charge": "0", "unpaired_electrons": 1, "carriers": "some trapped elsewhere in the film", "formation_energy_in_hse06_ev": 1.46, "formation_energy_in_r2scan_ev": 1.27, "bonds_of_the_added_F": "Si at 1.64, La at 2.64, La at 2.78 Å", "atoms_with_most_spin": [{"atom": "La5", "spin": 0.26, "from_the_added_atom_angstrom": 2.6, "bonds": "O at 2.36, O at 2.42, O at 2.56, O at 2.59, O at 2.61, F at 2.64, O at 2.97 Å"}, {"atom": "La16", "spin": 0.24, "from_the_added_atom_angstrom": 5.6, "bonds": "O at 2.29, O at 2.42, O at 2.46, O at 2.52, O at 2.56, O at 2.62, O at 3.07 Å"}, {"atom": "La7", "spin": 0.13, "from_the_added_atom_angstrom": 5.3, "bonds": "O at 2.25, O at 2.42, O at 2.45, O at 2.52, O at 2.58, O at 2.84, O at 2.85, O at 3.12 Å"}], "other_minima": [{"uncorrected_energy_over_this_in_hse06_ev": 0.57, "unpaired_electrons": 1, "carriers": "on or beside the defect"}, {"uncorrected_energy_over_this_in_hse06_ev": 1.38, "unpaired_electrons": 1}], "unpaired_electrons_tried_in_either_method": [1], "starts": {"HSE06": 5, "r²SCAN": 15}, "largest_force_ev_per_angstrom": 0.044, "relaxed_positions_of_atoms_that_moved_over_0.15_angstrom": {"La5": [5.28, 3.44, 9.22], "La7": [5.42, 0.09, 11.39], "O21": [5.01, 10.23, 1.5], "O23": [2.84, 7.39, 10.15], "O24": [6.11, 8.8, 4.07], "O26": [8.1, 9.51, 6.77], "O28": [2.88, 9.78, -0.01], "O29": [11.82, 0.6, 7.51], "O35": [10.49, 8.59, 6.23], "O38": [2.15, 9.65, 9.17], "O42": [6.6, 6.14, 3.97], "O44": [4.71, 5.78, 8.23], "O45": [3.33, 8.29, 2.03], "O51": [6.64, 3.04, 4.85], "O53": [2.08, 4.96, 9.64], "O54": [4.46, 5.96, 2.01], "O58": [2.81, 7.57, 7.12], "O65": [6.0, 7.25, 6.38], "O68": [6.43, 1.48, 6.88], "O72": [6.91, 4.92, 7.24], "O79": [10.11, 10.77, 8.94], "O81": [5.14, -0.79, 9.34], "O83": [5.6, 2.5, 11.37], "O88": [9.19, 9.78, 4.18], "O89": [5.05, 7.91, 11.49], "Si92": [2.78, 5.87, 10.71], "Si98": [6.04, 1.63, 5.32], "Si102": [4.11, 9.07, 0.84], "Si103": [2.03, 8.81, 10.52], "F110": [4.3, 5.27, 10.84]}}, {"charge": "−1", "unpaired_electrons": 0, "carriers": "on or beside the defect", "lowest_of_the_charges_tried_at_fermi_levels": "above 4.06 eV", "formation_energy_in_hse06_ev": 5.23, "formation_energy_in_r2scan_ev": 4.62, "correction_included_in_hse06_ev": 0.1, "bonds_of_the_added_F": "La at 2.35, La at 2.54, La at 2.73 Å", "shortest_new_or_shortened_unbridged_contacts_between_the_films_cations": ["Si92–Si94 at 2.37 Å"], "other_minima": [{"uncorrected_energy_over_this_in_hse06_ev": 1.27, "unpaired_electrons": 2, "carriers": "some trapped elsewhere in the film"}], "unpaired_electrons_tried_in_either_method": [0, 2], "starts": {"HSE06": 2, "r²SCAN": 21}, "largest_force_ev_per_angstrom": 0.025, "relaxed_positions_of_atoms_that_moved_over_0.15_angstrom": {"La1": [4.63, 4.21, 3.57], "La4": [0.59, 7.54, 3.93], "La5": [4.95, 4.1, 9.75], "La6": [7.56, 10.79, 7.88], "La8": [0.6, 4.23, 2.08], "La9": [8.49, 6.58, 8.26], "La11": [11.27, 8.9, 8.24], "La14": [10.59, 7.94, 0.54], "La15": [6.42, 6.42, 0.96], "La16": [3.34, 0.41, 8.39], "La18": [8.94, 5.29, 3.95], "La19": [8.19, 3.13, 6.77], "O22": [6.58, 3.91, 2.0], "O23": [2.57, 7.56, 10.17], "O24": [6.27, 8.94, 3.7], "O26": [8.82, 8.85, 7.13], "O28": [2.34, 9.62, 0.41], "O29": [11.56, 0.65, 7.46], "O31": [4.32, 1.46, 5.35], "O32": [2.94, 1.3, 0.49], "O33": [9.32, 2.91, 4.69], "O34": [11.82, 8.82, 2.22], "O35": [10.83, 8.53, 5.64], "O36": [2.7, 3.13, 2.5], "O37": [3.62, 2.82, 7.56], "O38": [2.67, 9.91, 9.41], "O39": [0.3, 4.29, 7.53], "O40": [1.9, 1.45, 9.78], "O41": [10.89, 6.65, 8.09], "O42": [6.61, 6.3, 3.59], "O43": [0.3, 0.9, 0.35], "O44": [4.95, 6.0, 7.98], "O45": [3.89, 7.81, 1.54], "O46": [9.07, 1.27, 7.79], "O48": [12.12, 9.01, 10.52], "O49": [7.49, 8.47, 0.37], "O50": [4.52, 5.47, 5.53], "O51": [6.37, 3.07, 4.95], "O52": [9.63, 0.87, 2.79], "O53": [2.57, 5.0, 9.65], "O54": [4.37, 5.33, 1.46], "O56": [11.6, 2.42, 3.3], "O59": [8.4, 7.66, 4.78], "O60": [10.71, 4.53, 0.35], "O63": [10.74, 1.89, 9.77], "O64": [1.3, 3.33, 0.03], "O65": [6.05, 7.52, 5.99], "O66": [0.49, 6.33, -0.58], "O67": [10.9, 5.97, 3.17], "O68": [6.62, 1.15, 6.69], "O69": [6.28, 0.42, 4.17], "O71": [7.14, 5.19, 10.39], "O72": [7.09, 5.28, 6.69], "O74": [7.02, 3.01, 9.06], "O77": [2.67, 3.6, 5.24], "O78": [9.4, 3.43, 2.25], "O79": [10.1, 10.76, 9.02], "O80": [7.18, 1.26, 1.18], "O81": [5.39, -0.34, 9.16], "O82": [2.1, 6.11, 2.55], "O83": [5.59, 2.48, 11.43], "O84": [0.33, 11.03, 4.54], "O85": [8.54, 3.21, 11.39], "O86": [2.05, 1.13, 6.29], "O87": [9.25, 4.39, 9.05], "O88": [8.83, 10.21, 4.8], "O89": [4.83, 8.98, 11.01], "Si91": [6.75, 7.64, 4.48], "Si92": [2.19, 6.09, 10.82], "Si93": [0.84, 11.37, 5.97], "Si94": [3.12, 6.33, 1.32], "Si95": [10.42, 0.9, 8.57], "Si96": [10.0, 2.32, 3.37], "Si97": [5.66, 5.99, 6.51], "Si98": [6.0, 1.55, 5.27], "Si103": [1.92, 9.04, 10.52], "Si104": [1.64, 1.52, 11.36], "Si105": [9.28, 8.89, 5.55], "Si106": [8.02, 3.89, 9.97], "Si109": [9.24, 4.33, 0.9], "F110": [4.88, 6.27, 10.67]}}]}